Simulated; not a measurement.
{"formula": "Pd8AsP2", "space_group": "Cm", "property": "Bader charges", "method": {"name": "r²SCAN, with Bader's analysis of the density", "program": "our DFT code", "known_error": "In our tests on over 100 crystals, our DFT code's and VASP's mean charges of an element differed by 0.01 e in the median, and by about 0.3 e at most, in perchlorates, where our DFT code's match a calculation with all the electrons."}, "notes": ["A Bader charge is not an oxidation state: in a salt it's usually smaller, and in an alloy it also counts how the atoms share the space.", "Our own script averages the atoms' charges, and gives any maximum of the density on a bond between two like atoms of a non-metal or metalloid to those atoms.", "Electrons between the atoms, as in an electride, count as an atom's unless the density has a maximum there."], "values": {"mean_charges_e": {"Pd": -0.02, "As": 0.05, "P": 0.07}, "mean_basin_volumes_Å3": {"Pd": 15.6, "As": 16.1, "P": 12.1}}, "structure": {"cell": {"a": 7.283, "b": 10.625, "c": 4.432, "beta": 105.58}, "sites": [["Pd", "2a", 0, 0, 0], ["Pd", "2a", 0.2537, 0, 0.6347], ["Pd", "4b", 0.1168, 0.2633, 0.814], ["Pd", "4b", 0.3203, 0.3688, 0.4112], ["Pd", "4b", 0.4189, 0.1332, 0.2136], ["As", "2a", 0.628, 0, 0.915], ["P", "4b", 0.122, 0.1784, 0.3216]], "relaxed_in": "r²SCAN", "starting_structure": "a calculated one from the Alexandria database"}, "ground_state": {"method": "r²SCAN", "program": "our DFT code", "energy_above_hull_meV_per_atom": 44, "magnetic_order": "none"}, "run_times": {"this_property": ["Our DFT code, r²SCAN single point with Bader charges (11 atoms, 588 k-points): 44 s on 16 vCPUs (Intel Xeon)."]}}